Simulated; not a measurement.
{"property": "energy of a planar fault in a random alloy", "host": "Cu", "host_structure": "fcc", "alloy": "Cu(1−x)Pd(x) at x = 0.25", "fault": "intrinsic stacking fault on (1 1 1)", "series": ["The intrinsic stacking fault on (1 1 1) in fcc Cu(1−x)Pd(x)"], "definition": "The energy is the excess over the same cell before it slips, for each unit of area. It's the mean over six planes, each slipped in turn, with no atoms changing places, and so with no segregation. The alloy is taken as random, in the host's structure, and needn't be stable so.", "method": "r²SCAN, with plane waves and PAW, in a leaning periodic cell of 72 atoms with no vacuum, and one fault in its 13 Å. The cell is a special quasirandom one of our own making, with as many guests in each plane, annealed so that their pairs, and the changes in those on slipping, are near a random alloy's. Its volume and atoms were relaxed. After each slip the atoms and the cell's height relaxed again. The plane waves faded out smoothly about a cutoff of 450 eV, with Gaussian smearing of 0.2 eV, and energies are taken to zero width. It was relaxed on 3×3×2 k-points, and its energy is on 6×6×4. The DFT code's search for lower electronic states ran on each final structure, on the coarser mesh, and included magnetic ones. PBEsol and RPBE repeated every slip as single points on r²SCAN's structures, at 360 and 360 eV. The structures were scaled by 0.997 for PBEsol and 1.027 for RPBE, which brings the pure host to that functional's own volume. There is no spin–orbit coupling, and no vibration or temperature. r²SCAN took 3 such cells, from different seeds, and the energy is their mean. The other methods took the first alone, and add r²SCAN's change from that to the mean. The details below are the first's.", "known_errors": "The changes from the pure host missed their check against six measured alloys, of Cu, Ag, Ni and Ge. All fell, as measured, but five fell too far, and the median error was 91% (19 mJ/m²). In Cu that can take the energy below zero, where the measured ones stay positive. The one semiconductor was GeSi, whose measured change is within its own error. Real alloys needn't be random. Denser k-meshes moved three metallic alloys' energies by about 2 mJ/m² or less, which is up to a third of a small one. Six pure metals in this short cell were within 3 mJ/m² of their own records, which is 16% for Ag. Dilute cells from different seeds can be alike, and then understate the error. ", "fault_energy_mJ_per_m2": {"r2SCAN": 57.9, "PBEsol": 61.3, "RPBE": 46.9}, "agreement": "The methods agree on the sign. They span 14.4, or 26% of their mean size.", "by_cell_r2SCAN_mJ_per_m2": [55.9, 57.5, 60.3], "by_slip_mJ_per_m2": {"r2SCAN": [44.6, 73.8, 62.5, 16.9, 52.2, 85.4], "PBEsol": [48.0, 76.4, 66.2, 21.8, 56.0, 87.1], "RPBE": [35.8, 60.7, 50.7, 12.0, 39.7, 70.0]}, "standard_deviation_of_single_slips_r2SCAN_mJ_per_m2": 24.0, "at_the_fault_r2SCAN": {"on_the_coarser_mesh_mJ_per_m2": 53.7, "expansion_along_the_normal_ang": 0.02, "bonds_across_a_plane": {"Cu–Cu": {"count": 20.3, "mean_ang": 2.594}, "Cu–Pd": {"count": 13.3, "mean_ang": 2.613}, "Pd–Pd": {"count": 2.3, "mean_ang": 2.705}}}, "before_the_slip_r2SCAN": {"a_ang": 3.674, "a_over_the_host's": 1.0275, "bonds_in_the_cell": {"Cu–Cu": {"count": 242.0, "mean_ang": 2.58}, "Cu–Pd": {"count": 164.0, "mean_ang": 2.612}, "Pd–Pd": {"count": 26.0, "mean_ang": 2.697}}, "mean_bader_charges_e": {"Pd": -0.3, "Cu": 0.1}, "cell_ang": [[7.794, -4.5, 0.0], [0.0, 9.0, 0.0], [0.0, 0.0, 12.727]], "atoms_ang": ["Pd 1.228 0.743 1.125", "Pd 2.660 3.035 1.067", "Cu 3.931 0.779 1.035", "Cu 5.246 3.032 1.034", "Cu 6.509 0.786 0.996", "Cu -0.056 7.514 1.018", "Cu 1.331 5.228 1.034", "Cu 2.547 -1.557 1.072", "Cu 3.935 5.247 1.090", "Pd 5.260 -1.487 1.054", "Cu 6.468 -3.776 1.076", "Cu 0.022 3.040 1.096", "Cu 2.558 1.545 3.241", "Cu 3.920 3.809 3.224", "Pd 5.161 1.575 3.173", "Cu 6.510 3.820 3.184", "Pd 0.039 6.015 3.070", "Cu 1.237 -0.693 3.207", "Cu 2.632 5.935 3.145", "Pd 3.800 -0.748 3.169", "Cu 5.233 -3.029 3.186", "Cu 6.488 -0.765 3.182", "Cu -0.029 1.550 3.230", "Cu 1.334 3.726 3.184", "Cu -0.012 0.054 5.296", "Cu 1.347 2.216 5.294", "Cu 2.594 0.051 5.316", "Cu 3.895 2.269 5.331", "Cu 5.162 0.010 5.297", "Cu 6.471 2.289 5.299", "Pd 0.002 4.434 5.262", "Pd 1.321 6.794 5.284", "Cu 2.633 4.456 5.304", "Pd 3.976 -2.311 5.338", "Cu 5.229 4.443 5.314", "Cu 6.525 -2.307 5.295", "Cu 1.343 0.718 7.383", "Cu 2.640 3.057 7.378", "Cu 3.850 0.780 7.356", "Cu 5.134 3.038 7.448", "Pd 6.400 0.761 7.435", "Pd -0.032 7.572 7.471", "Cu 1.322 5.253 7.440", "Cu 2.600 -1.505 7.409", "Cu 3.889 5.234 7.460", "Cu 5.221 -1.548 7.415", "Cu 6.429 -3.759 7.423", "Pd 0.069 2.901 7.462", "Pd 2.556 1.613 9.490", "Cu 3.914 3.812 9.553", "Cu 5.182 1.555 9.574", "Cu 6.456 3.738 9.593", "Cu -0.027 6.000 9.548", "Cu 1.270 -0.746 9.549", "Cu 2.577 5.981 9.488", "Pd 3.888 -0.759 9.444", "Cu 5.226 -3.065 9.520", "Pd 6.546 -0.795 9.658", "Cu -0.029 1.399 9.580", "Cu 1.327 3.841 9.575", "Cu -0.049 -0.019 11.662", "Cu 1.256 2.284 11.660", "Pd 2.604 0.041 11.685", "Cu 3.943 2.286 11.646", "Cu 5.212 0.042 11.678", "Cu 6.449 2.233 11.653", "Cu -0.003 4.450 11.739", "Pd 1.224 6.687 11.648", "Cu 2.602 4.448 11.631", "Pd 3.940 -2.354 11.632", "Cu 5.223 4.440 11.676", "Cu 6.557 -2.336 11.707"]}, "run_times": ["r²SCAN relaxation of the perfect crystal, in the DFT code (1 atoms): 12 s on 8 vCPUs (AMD EPYC).", "r²SCAN relaxation and single point of the perfect alloy, in the DFT code, 3 runs (72 atoms): 616 to 748 s each on 16 vCPUs (AMD EPYC).", "r²SCAN relaxation and single point of the alloy, slipped on one plane, in the DFT code, 18 runs (72 atoms): 464 to 685 s each on 16 vCPUs (AMD EPYC).", "PBEsol search for the perfect crystal's volume, in the DFT code (1 atoms): 4 s on 8 vCPUs (AMD EPYC).", "PBEsol single points on r²SCAN's structures, in the DFT code, 7 runs (72 atoms): 188 to 194 s each on 16 vCPUs (AMD EPYC).", "RPBE search for the perfect crystal's volume, in the DFT code (1 atoms): 6 s on 8 vCPUs (AMD EPYC).", "RPBE single points on r²SCAN's structures, in the DFT code, 7 runs (72 atoms): 171 to 189 s each on 16 vCPUs (AMD EPYC)."]}